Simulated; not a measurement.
{"formula": "CsPa2F11", "space_group": "Ibam", "property": "relaxed structure and formation energy", "method": {"name": "r²SCAN", "program": "dft", "known_error": "On compounds of Pa to Cm in our tests, with or without rVV10, it missed over 50 measured formation enthalpies by 0.07 to 0.08 eV per atom and 147 volumes by 2.2% on average. Its competing phases and elements may have used any of our builds. Put on one zero, their energies agreed within 0.13 meV per atom in nine of ten, but about one magnetic run in fifty ended in another state."}, "notes": ["A learned potential took the relaxation's first steps, and DFT finished it. No distortion of lower symmetry was looked for, except any that an order of spins or orbitals brings, so the crystal may be unstable against one.", "The values with spin–orbit coupling rest on a further run, with no atom moved. All the others leave it out. With Pa to Cm we haven't tested the coupling's effect on the formation energy against measurement, and it can differ much between functionals and between programs.", "The hull is built from a list of measured and predicted phases of these elements, in the same method. Most of those were relaxed by a learned potential and then loosely by DFT, which in a few left the potential's cell as it was.", "In our tests the cohesive energies of Th to Cm missed by up to 1 eV per atom.", "A label such as F1 counts that element's sites, in the structure's order.", "The formation energy is relative to bcc Cs, tetragonal Pa and F₂ molecules.", "Our list of phases has no other structure of this formula, so none was compared.", "Few compounds of Pa have been made, so a missing competing phase is likelier than usual.", "Protactinium has no stable isotope, so this crystal is radioactive.", "Where empty 5f levels set the gap, that in r²SCAN can be far narrower than a hybrid functional's, and we haven't tested it against measurement.", "With spin–orbit coupling a gap in r²SCAN is usually too narrow, so it needn't be nearer the real one than the gap without."], "structure": {"cell": {"a": 8.563, "b": 10.878, "c": 14.143}, "sites": [["Cs", "4a", 0, 0, 0.25], ["Pa", "8j", 0.1398, 0.3191, 0], ["F", "4d", 0.5, 0, 0], ["F", "8j", 0.1346, 0.7163, 0], ["F", "16k", 0.0934, 0.1988, 0.1103], ["F", "16k", 0.2485, 0.4209, 0.105]], "relaxed_in": "r²SCAN", "before_relaxation": {"source": "a calculated one from the Alexandria database", "space_group": "Ibam", "cell": {"a": 8.622, "b": 11.007, "c": 13.952}, "sites": [["Cs", "4a", 0, 0, 0.25], ["Pa", "8j", 0.138, 0.3195, 0], ["F", "4d", 0.5, 0, 0], ["F", "8j", 0.1378, 0.7172, 0], ["F", "16k", 0.0909, 0.1999, 0.1124], ["F", "16k", 0.2453, 0.4211, 0.1074]]}}, "values": {"formation_energy_eV_per_atom": -3.932, "energy_above_hull_meV_per_atom": 24, "cohesive_energy_eV_per_atom": 5.58, "band_gap_eV": 4.82, "gap_is_direct": true, "least_direct_gap_eV": 4.82, "density_g_per_cm3": 4.05, "volume_Å3_per_atom": 23.52, "magnetic_order": "none", "formation_energy_with_spin_orbit_eV_per_atom": -3.949, "band_gap_with_spin_orbit_eV": 4.33, "least_direct_gap_with_spin_orbit_eV": 4.33, "dimensions_of_bonding": 3, "is_polar": false, "nearest_neighbours_Å": {"Pa–F": 2.07, "Cs–F": 3.04}, "neighbours": {"Cs": "8 F (4 at 3.04 and 4 at 3.10 Å)", "Pa": "7 F at 2.07 to 2.38 Å", "F1": "2 Pa at 2.30 Å (180° apart)", "F2": "2 Pa at 2.23 and 2.38 Å (159° apart)", "F3": "1 Pa at 2.08 Å and 1 Cs at 3.04 Å", "F4": "1 Pa at 2.07 Å and 1 Cs at 3.10 Å"}, "lowest_mixture_of_other_formulas": [{"formula": "CsPaF6", "space_group": "Cmme", "share_of_atoms": 0.571, "formation_energy_eV_per_atom": -3.902, "structure_is_from": "our own calculations"}, {"formula": "PaF5", "space_group": "I-42d", "share_of_atoms": 0.429, "formation_energy_eV_per_atom": -4.028, "structure_is_from": "our own calculations"}], "energy_above_that_mixture_meV_per_atom": 24}, "notes_on_the_results": {"notes": ["Through its 7 F, Pa shares corners with 3 Pa. That count leaves out Cs.", "The relaxed crystal is itself among the listed phases, one from Alexandria.", "No moments survive from a start with parallel spins.", "The band gap is direct, at Γ. The conduction bands are as low at the zone-boundary point k = (0, 0, 1), to within 0.01 eV. Here k is in the reciprocal axes of the conventional cell."]}, "run_times": {"relaxation_and_ground_state": ["The learned potential PET-MAD, first guess at the structure, which DFT may not use (28 atoms): 11 s on 4 vCPUs (AMD EPYC).", "r²SCAN single point, 2 runs (28 atoms): 21 s (3×3×3 k-mesh, spin-polarised) and 24 s (72 k-points) on 16 vCPUs (Intel Xeon).", "r²SCAN single point (28 atoms, 16 k-points): 23 s on 4 vCPUs (Intel Xeon).", "r²SCAN relaxation (28 atoms, 3×3×3 k-mesh, 7 steps): 41 s on 16 vCPUs (Intel Xeon).", "r²SCAN single point with band energies, 2 runs (28 atoms, 16 k-points): 22 s (bands at 16 k-points) and 24 s (bands at 46 k-points) on 16 vCPUs (Intel Xeon).", "r²SCAN+SOC single point with band energies, 2 runs (28 atoms, 16 k-points): 17 s (with a search for the band edges over many further k-points) and 44 s (bands at 9 k-points) on 16 vCPUs.", "Together these used 54 vCPU-minutes."]}}